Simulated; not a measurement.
{"material": "LaPt₅ on CdZnTe₂(110)", "family": "metallic compounds on III–V and II–VI semiconductors", "design": {"semiconductor": "CdZnTe2", "face": "(110)", "contact": "LaPt5"}, "name": "LaPt₅ on CdZnTe₂(110)", "semiconductor": "CdZnTe2", "semiconductor_face": "(110)", "contact": "LaPt5", "contact_structure": "relaxed from COD 1523073", "contact_space_group": "P6/mmm", "spin": "none, so any magnetic order is left out", "terminating_element": null, "segregated_element": null, "method": "Periodic cells of alternating semiconductor and contact, each with two interfaces and its own orientation of the contact, which takes the strain. The learned potential PET-MAD chose each cell's endings and arrangement. Our DFT code then relaxed all but the semiconductor's middle in r²SCAN (PAW, 480 eV). A barrier joins r²SCAN's Fermi level to the bulk's HSE06 band edges through the electrostatic potential in that middle, with spin–orbit coupling in the valence edge. It and the interface energy are means of the cell's two interfaces. The interface energy is against the bulk semiconductor and the strained contact, whose strain energy is the learned potential's, at the chemical potentials given, which are in the middle of any range that is left free, and against the pure element for any added atoms. That with no reservoir has each cell at the potentials that favour it least, of those that the two crystals allow with the difference between the two mixed elements held as given. A relaxation has settled once its forces are under 0.12 eV/Å and the next step promises under 0.03 eV, or once they are under 0.35 eV/Å and two steps have gained under 0.03 eV.", "check_against_measurements": {"summary": "This method failed its comparison with measurements on such contacts. Against 47 published barriers of cleanly laid contacts on III–V crystals, nearly all pure metals and two on an antimony-covered face, it was 0.30 eV off (root mean square), and 0.19 eV too low on average. The difference between two contacts on one crystal was 0.22 eV off, which is worse than the 0.17 eV of predicting none, though the difference between two semiconductors under one metal did beat that. These compounds, the ordered alloys and interface energies are unchecked. So these values are this method's, and aren't known to be a real contact's.", "properties": {}}, "notes": ["every interface is clean and at 0 K; the search lets the outer 3 to 4 Å of each crystal mix, which for a reactive metal can take up most or all of the contact, as that may be only 11 Å thick", "the search is short and can miss the lowest arrangement, and the barriers have no image lowering or band bending", "the k-mesh is shifted to leave out the zone's centre, so states at a band's very edge aren't sampled; a negative barrier means that the Fermi level lies in the band, and its size is rough", "VASP supplied the band edges' small steps from the k-mesh to the true extrema, and the spin–orbit shift", "the two mixed elements' chemical potentials differ as the energies of formation of CdTe and ZnTe do, or as nearly as the contact allows", "CdZnTe₂ is an ordered crystal, which stands for the alloy with equal parts", "a parent compound's calculated gap is 0.2 to 0.4 eV too narrow, so this crystal's is probably narrower than the real alloy's", "the comparison with measurements above has no II–VI crystal; in a separate one, electron barriers on ZnS, ZnTe and CdTe were nearly 0.4 eV too low"], "caution": "Some of these results are doubtful; see the notes after them.", "electron_barrier_eV": 0.49, "hole_barrier_eV": 0.98, "hse06_band_gap_eV": 1.48, "interface_energy_J_per_m2": 0.4, "interface_energy_with_no_reservoir_J_per_m2": 1.18, "values_are": "means over the cells", "cells_without_a_result": 0, "barrier_standard_error_eV": 0.14, "barrier_standard_error_is": "from the 0.14 eV by which such a contact's cells usually scatter", "chemical_potentials_against_the_elements_eV": {"Cd": -0.56, "Zn": -0.56, "Te": -0.56, "La": -2.51, "Pt": -0.5}, "cells": [{"contact_face": "(11-20)", "contact_strains_percent": [-3.2, -4.9], "area_angstrom2": 114.0, "formula": "Cd24La17Pt65Te52Zn26", "electron_barrier_eV": 0.49, "hole_barrier_eV": 0.98, "interface_energy_J_per_m2": 0.4, "rough_electron_barriers_at_the_semiconductors_upper_and_lower_faces_from_the_field_in_its_middle_eV": [0.58, 0.41], "k_mesh": [4, 2, 1], "largest_force_eV_per_angstrom": 0.078, "relaxation_settled": true, "thickest_mixed_layer_angstrom": 2.6, "contact_atoms": 82, "contact_atoms_over_3.6_angstrom_from_the_semiconductors": 42, "structure_from_the_learned_potential": {"lattice_angstrom": [[8.936, 0.0, 0.0], [0.0, 12.753, 0.0], [0.219, 4.655, 42.138]], "species": ["La", "Pt", "Pt", "Pt", "Pt", "La", "La", "Pt", "Pt", "Pt", "Pt", "Pt", "Pt", "Pt", "Pt", "Pt", "Pt", "Pt", "Pt", "La", "La", "La", "Zn", "Zn", "Pt", "Pt", "Pt", "Pt", "Pt", "Pt", "Te", "Te", "Te", "Te", "La", "La", "Te", "Cd", "Te", "Cd", "Cd", "Te", "Cd", "Te", "Zn", "Te", "Zn", "Te", "Zn", "Te", "Zn", "Te", "Te", "Cd", "Te", "Cd", "Te", "Cd", "Te", "Cd", "Zn", "Te", "Zn", "Te", "Zn", "Te", "Zn", "Te", "Te", "Cd", "Te", "Cd", "Te", "Cd", "Te", "Cd", "Zn", "Te", "Zn", "Te", "Zn", "Te", "Zn", "Te", "Te", "Cd", "Te", "Cd", "Te", "Cd", "Te", "Cd", "Zn", "Te", "Zn", "Te", "Zn", "Te", "Zn", "Te", "Te", "Cd", "Te", "Cd", "Te", "Cd", "Te", "Cd", "Zn", "Zn", "Zn", "Te", "Te", "Zn", "Te", "Te", "Cd", "Te", "Cd", "Te", "Te", "Cd", "Te", "Zn", "Zn", "Cd", "Te", "Te", "Te", "Te", "Zn", "Pt", "Pt", "Pt", "Pt", "Pt", "Pt", "Pt", "Zn", "La", "La", "La", "Pt", "Pt", "Pt", "Pt", "Pt", "Pt", "La", "Pt", "Pt", "Pt", "Pt", "La", "Pt", "Pt", "Pt", "Pt", "Pt", "La", "Pt", "Pt", "Pt", "Pt", "Pt", "Pt", "La", "La", "La", "Pt", "Pt", "Pt", "Pt", "Pt", "Pt", "Pt", "Pt", "Pt", "Pt", "Pt", "Pt", "Pt", "Pt", "Pt"], "cartesian_positions_angstrom": [[4.352, 0.237, -17.451], [1.41, 4.443, -17.224], [1.435, 8.721, -17.173], [7.303, 4.461, -17.168], [7.301, 8.748, -17.092], [4.359, 4.51, -17.015], [4.374, 8.766, -17.06], [8.842, 10.878, -17.009], [8.843, 6.601, -17.031], [1.48, 0.206, -17.016], [8.813, 2.296, -16.94], [7.183, 0.201, -16.779], [2.325, 2.433, -15.707], [6.449, 6.611, -15.682], [2.25, 10.712, -15.664], [6.351, 2.454, -15.64], [2.276, 6.61, -15.7], [6.666, 10.738, -15.399], [3.137, 0.146, -14.674], [8.835, 4.375, -14.639], [0.036, 8.8, -14.506], [0.038, 0.242, -14.372], [5.728, 0.115, -14.355], [4.376, 6.758, -14.245], [2.917, 4.696, -14.048], [4.417, 10.59, -14.019], [4.349, 2.35, -13.898], [5.98, 4.607, -13.883], [6.124, 8.569, -13.704], [7.329, 10.975, -12.781], [2.799, 8.997, -12.649], [7.338, 6.52, -12.519], [6.658, 2.247, -12.535], [1.977, 2.644, -12.433], [3.307, 12.499, -11.944], [2.056, 6.074, -11.804], [0.107, 11.689, -10.757], [6.628, 9.054, -10.9], [4.473, 5.098, -9.93], [6.616, 3.284, -9.919], [2.148, 9.789, -9.928], [0.009, 4.838, -9.684], [2.358, 3.29, -9.595], [4.762, 10.985, -9.657], [-0.076, -0.127, -8.006], [6.737, 8.021, -8.027], [-0.1, 6.498, -7.668], [6.722, 1.455, -7.823], [4.566, -0.033, -7.732], [2.179, 7.888, -7.876], [4.542, 6.526, -7.717], [2.247, 1.261, -7.786], [0.0, 11.288, -5.585], [6.702, 9.564, -5.585], [0.0, 4.912, -5.585], [6.702, 3.188, -5.585], [4.468, 11.288, -5.585], [2.234, 9.564, -5.585], [4.468, 4.912, -5.585], [2.234, 3.188, -5.585], [0.0, 0.0, -3.351], [6.702, 7.841, -3.351], [0.0, 6.376, -3.351], [6.702, 1.464, -3.351], [4.468, 0.0, -3.351], [2.234, 7.841, -3.351], [4.468, 6.376, -3.351], [2.234, 1.464, -3.351], [0.0, 11.288, -1.117], [6.702, 9.564, -1.117], [0.0, 4.912, -1.117], [6.702, 3.188, -1.117], [4.468, 11.288, -1.117], [2.234, 9.564, -1.117], [4.468, 4.912, -1.117], [2.234, 3.188, -1.117], [0.0, 0.0, 1.117], [6.702, 7.841, 1.117], [0.0, 6.376, 1.117], [6.702, 1.464, 1.117], [4.468, 0.0, 1.117], [2.234, 7.841, 1.117], [4.468, 6.376, 1.117], [2.234, 1.464, 1.117], [0.0, 11.288, 3.351], [6.702, 9.564, 3.351], [0.0, 4.912, 3.351], [6.702, 3.188, 3.351], [4.468, 11.288, 3.351], [2.234, 9.564, 3.351], [4.468, 4.912, 3.351], [2.234, 3.188, 3.351], [0.0, 0.0, 5.585], [6.702, 7.841, 5.585], [0.0, 6.376, 5.585], [6.702, 1.464, 5.585], [4.468, 0.0, 5.585], [2.234, 7.841, 5.585], [4.468, 6.376, 5.585], [2.234, 1.464, 5.585], [0.041, 11.15, 7.689], [6.656, 9.541, 7.84], [0.009, 4.934, 7.838], [6.688, 3.228, 7.802], [4.425, 11.236, 7.77], [2.287, 9.368, 7.948], [4.468, 4.969, 7.847], [2.258, 3.224, 7.793], [8.945, 0.244, 9.457], [4.382, 6.596, 10.005], [0.131, 6.48, 10.032], [6.733, 7.899, 10.11], [6.666, 1.328, 9.995], [4.427, 12.552, 10.037], [2.248, 1.392, 10.044], [2.234, 8.04, 10.359], [6.871, 3.3, 11.919], [4.517, 4.818, 12.005], [2.123, 3.405, 11.983], [8.91, 5.112, 12.272], [4.383, 11.186, 12.319], [6.571, 9.223, 12.587], [8.698, 11.036, 13.537], [4.718, 0.067, 14.319], [4.832, 4.946, 14.591], [2.337, 11.185, 14.642], [6.745, 7.184, 14.723], [1.915, 2.706, 14.781], [2.124, 7.166, 14.832], [6.853, 2.769, 14.821], [6.787, 11.215, 15.26], [3.032, 0.736, 16.109], [2.696, 4.859, 16.101], [6.086, 0.691, 16.318], [4.597, 6.799, 16.309], [4.648, 3.038, 16.329], [4.494, 11.257, 16.454], [6.018, 9.087, 16.491], [3.296, 9.042, 16.537], [8.684, 4.93, 16.669], [0.03, 9.066, 16.65], [0.07, 0.711, 16.676], [2.117, 11.242, 17.499], [6.788, 11.272, 17.858], [2.429, 6.945, 17.834], [2.5, 2.794, 17.896], [6.632, 6.962, 18.01], [6.64, 2.741, 18.022], [4.558, 4.875, 19.074], [1.755, 9.168, 19.124], [0.117, 2.709, 19.191], [0.116, 7.037, 19.212], [1.714, 0.571, 19.204], [4.582, 0.619, 19.289], [0.13, 11.238, 19.285], [1.582, 4.867, 19.348], [7.525, 4.87, 19.395], [7.506, 9.149, 19.322], [7.512, 0.586, 19.365], [4.624, 9.149, 19.534], [6.895, 7.04, 20.817], [6.869, 11.236, 20.84], [6.892, 2.709, 20.806], [2.38, 7.064, 20.64], [2.368, 11.23, 20.72], [2.341, 2.687, 20.68], [0.134, 9.142, 22.061], [0.123, 0.616, 22.127], [0.097, 4.856, 22.321], [6.126, 9.107, 22.311], [6.093, 0.634, 22.24], [6.113, 4.867, 22.074], [3.05, 9.11, 22.224], [3.078, 0.616, 22.164], [3.028, 4.875, 21.983], [4.583, 6.988, 22.185], [4.59, 11.235, 22.199], [4.581, 2.76, 22.156], [2.239, 6.927, 23.518], [2.346, 11.256, 23.596], [2.282, 2.783, 23.522], [6.853, 6.899, 23.648], [6.826, 11.281, 23.651], [6.806, 2.81, 23.676]]}, "structure_relaxed_in_r2scan": {"lattice_angstrom": [[8.936, 0.0, 0.0], [0.0, 12.753, 0.0], [0.23, 4.675, 42.147]], "species": ["La", "Pt", "Pt", "Pt", "Pt", "La", "La", "Pt", "Pt", "Pt", "Pt", "Pt", "Pt", "Pt", "Pt", "Pt", "Pt", "Pt", "Pt", "La", "La", "La", "Zn", "Zn", "Pt", "Pt", "Pt", "Pt", "Pt", "Pt", "Te", "Te", "Te", "Te", "La", "La", "Te", "Cd", "Te", "Cd", "Cd", "Te", "Cd", "Te", "Zn", "Te", "Zn", "Te", "Zn", "Te", "Zn", "Te", "Te", "Cd", "Te", "Cd", "Te", "Cd", "Te", "Cd", "Zn", "Te", "Zn", "Te", "Zn", "Te", "Zn", "Te", "Te", "Cd", "Te", "Cd", "Te", "Cd", "Te", "Cd", "Zn", "Te", "Zn", "Te", "Zn", "Te", "Zn", "Te", "Te", "Cd", "Te", "Cd", "Te", "Cd", "Te", "Cd", "Zn", "Te", "Zn", "Te", "Zn", "Te", "Zn", "Te", "Te", "Cd", "Te", "Cd", "Te", "Cd", "Te", "Cd", "Zn", "Zn", "Zn", "Te", "Te", "Zn", "Te", "Te", "Cd", "Te", "Cd", "Te", "Te", "Cd", "Te", "Zn", "Zn", "Cd", "Te", "Te", "Te", "Te", "Zn", "Pt", "Pt", "Pt", "Pt", "Pt", "Pt", "Pt", "Zn", "La", "La", "La", "Pt", "Pt", "Pt", "Pt", "Pt", "Pt", "La", "Pt", "Pt", "Pt", "Pt", "La", "Pt", "Pt", "Pt", "Pt", "Pt", "La", "Pt", "Pt", "Pt", "Pt", "Pt", "Pt", "La", "La", "La", "Pt", "Pt", "Pt", "Pt", "Pt", "Pt", "Pt", "Pt", "Pt", "Pt", "Pt", "Pt", "Pt", "Pt", "Pt"], "cartesian_positions_angstrom": [[4.345, 0.245, -17.472], [1.403, 4.416, -17.214], [1.45, 8.69, -17.174], [7.275, 4.447, -17.136], [7.296, 8.724, -17.1], [4.352, 4.489, -17.06], [4.377, 8.746, -17.1], [8.837, 10.858, -17.012], [8.832, 6.576, -17.065], [1.468, 0.205, -17.043], [8.801, 2.282, -16.922], [7.196, 0.187, -16.821], [2.363, 2.404, -15.736], [6.479, 6.609, -15.658], [2.31, 10.725, -15.748], [6.316, 2.405, -15.655], [2.274, 6.559, -15.733], [6.644, 10.744, -15.434], [3.117, 0.126, -14.634], [8.826, 4.356, -14.658], [0.037, 8.807, -14.565], [0.024, 0.234, -14.391], [5.711, 0.099, -14.388], [4.355, 6.76, -14.325], [2.934, 4.693, -13.993], [4.406, 10.54, -14.05], [4.336, 2.346, -13.909], [5.94, 4.602, -13.884], [6.108, 8.565, -13.699], [7.344, 10.993, -12.807], [2.763, 9.003, -12.631], [7.326, 6.515, -12.568], [6.687, 2.232, -12.56], [1.927, 2.629, -12.432], [3.34, 12.518, -11.954], [2.08, 6.068, -11.815], [0.101, 11.732, -10.743], [6.579, 9.113, -10.951], [4.492, 5.083, -9.924], [6.643, 3.275, -9.965], [2.106, 9.817, -9.921], [0.011, 4.847, -9.666], [2.348, 3.295, -9.613], [4.726, 10.983, -9.626], [-0.067, -0.11, -8.032], [6.734, 8.033, -8.017], [-0.11, 6.51, -7.672], [6.732, 1.468, -7.826], [4.574, -0.007, -7.733], [2.182, 7.893, -7.864], [4.551, 6.524, -7.732], [2.253, 1.281, -7.77], [0.0, 11.288, -5.585], [6.702, 9.564, -5.585], [0.0, 4.912, -5.585], [6.702, 3.188, -5.585], [4.468, 11.288, -5.585], [2.234, 9.564, -5.585], [4.468, 4.912, -5.585], [2.234, 3.188, -5.585], [0.0, 0.0, -3.351], [6.702, 7.841, -3.351], [0.0, 6.376, -3.351], [6.702, 1.464, -3.351], [4.468, 0.0, -3.351], [2.234, 7.841, -3.351], [4.468, 6.376, -3.351], [2.234, 1.464, -3.351], [0.0, 11.288, -1.117], [6.702, 9.564, -1.117], [0.0, 4.912, -1.117], [6.702, 3.188, -1.117], [4.468, 11.288, -1.117], [2.234, 9.564, -1.117], [4.468, 4.912, -1.117], [2.234, 3.188, -1.117], [0.0, 0.0, 1.117], [6.702, 7.841, 1.117], [0.0, 6.376, 1.117], [6.702, 1.464, 1.117], [4.468, 0.0, 1.117], [2.234, 7.841, 1.117], [4.468, 6.376, 1.117], [2.234, 1.464, 1.117], [0.0, 11.288, 3.351], [6.702, 9.564, 3.351], [0.0, 4.912, 3.351], [6.702, 3.188, 3.351], [4.468, 11.288, 3.351], [2.234, 9.564, 3.351], [4.468, 4.912, 3.351], [2.234, 3.188, 3.351], [0.0, 0.0, 5.585], [6.702, 7.841, 5.585], [0.0, 6.376, 5.585], [6.702, 1.464, 5.585], [4.468, 0.0, 5.585], [2.234, 7.841, 5.585], [4.468, 6.376, 5.585], [2.234, 1.464, 5.585], [0.04, 11.152, 7.689], [6.655, 9.539, 7.863], [0.008, 4.923, 7.815], [6.684, 3.22, 7.823], [4.429, 11.235, 7.762], [2.289, 9.382, 7.949], [4.467, 4.966, 7.842], [2.258, 3.21, 7.825], [8.951, 0.234, 9.48], [4.385, 6.611, 10.013], [0.132, 6.475, 10.008], [6.74, 7.911, 10.135], [6.671, 1.321, 10.0], [4.442, 12.535, 10.049], [2.256, 1.374, 10.062], [2.224, 8.043, 10.346], [6.868, 3.303, 11.93], [4.511, 4.815, 11.993], [2.126, 3.388, 12.015], [8.924, 5.102, 12.222], [4.387, 11.145, 12.31], [6.594, 9.229, 12.667], [8.724, 11.144, 13.489], [4.716, 0.008, 14.304], [4.82, 4.932, 14.591], [2.322, 11.167, 14.699], [6.828, 7.165, 14.721], [1.883, 2.717, 14.82], [2.045, 7.135, 14.902], [6.906, 2.746, 14.81], [6.814, 11.222, 15.249], [3.049, 0.734, 16.092], [2.71, 4.852, 16.146], [6.054, 0.671, 16.305], [4.632, 6.774, 16.279], [4.666, 3.026, 16.288], [4.498, 11.269, 16.476], [5.978, 9.101, 16.402], [3.324, 9.033, 16.491], [8.636, 4.957, 16.674], [0.027, 9.096, 16.685], [0.074, 0.66, 16.694], [2.154, 11.231, 17.537], [6.781, 11.253, 17.863], [2.474, 7.002, 17.843], [2.56, 2.754, 17.916], [6.589, 7.01, 18.017], [6.586, 2.724, 18.024], [4.553, 4.892, 19.119], [1.713, 9.166, 19.161], [0.112, 2.724, 19.158], [0.112, 7.025, 19.188], [1.695, 0.585, 19.226], [4.581, 0.635, 19.326], [0.121, 11.254, 19.285], [1.609, 4.868, 19.246], [7.498, 4.872, 19.343], [7.516, 9.15, 19.33], [7.503, 0.597, 19.35], [4.624, 9.129, 19.521], [6.92, 7.027, 20.822], [6.88, 11.245, 20.835], [6.921, 2.723, 20.81], [2.364, 7.035, 20.633], [2.371, 11.241, 20.695], [2.314, 2.712, 20.686], [0.127, 9.117, 22.097], [0.115, 0.62, 22.146], [0.103, 4.857, 22.261], [6.112, 9.112, 22.279], [6.092, 0.641, 22.234], [6.106, 4.866, 22.097], [3.061, 9.114, 22.176], [3.074, 0.62, 22.157], [3.035, 4.872, 22.008], [4.582, 6.99, 22.145], [4.587, 11.246, 22.18], [4.581, 2.759, 22.141], [2.204, 6.947, 23.481], [2.343, 11.248, 23.576], [2.262, 2.777, 23.514], [6.859, 6.919, 23.64], [6.784, 11.276, 23.668], [6.792, 2.805, 23.692]]}}], "notes_on_the_results": {"notes": ["in its cell the two crystals have mixed, so the interface isn't abrupt: the barrier there is that of the mixed layer found, and not of the contact's own crystal and face, and the interface energy includes the heat of that reaction, as far as this thin cell and short search let it go", "the search could add or remove atoms at the chemical potentials given, as if from a reservoir, and the interface energy includes what that gained; had the two crystals been their only source, with pure elements left over or the alloy's proportions shifted, the same cells would give 1.18 J/m², or less if those elements reacted in turn"]}, "run_times": ["structure search with the learned potential PET-MAD, 2 runs (184 to 196 atoms): 1,394 to 1,414 s each on 16 vCPUs (AMD EPYC).", "r²SCAN relaxation in our DFT code (184 atoms): 232 s on 60 vCPUs (Intel Xeon).", "r²SCAN single point in our DFT code (184 atoms): 677 s on 60 vCPUs (AMD EPYC)."]}